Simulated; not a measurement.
{"material": "amorphous Si₅₀B₄₅Ti₅ oxide", "nominal_atomic_percent": {"B": 16.22, "O": 63.96, "Si": 18.02, "Ti": 1.8}, "how_its_cells_were_made": "The learned potential PET-MAD-S 1.6 cooled 6 melts of about 99 atoms (starting temperature 4200 to 4500 K) at 120 K/ps, with its pressure corrected to DFT's, to 45% of their starting temperature, and then to 300 K in a few ps. VASP, in r²SCAN+rVV10 without spin, then relaxed each glass's atoms and volume at 0 K. Springs kept the hot anions from pairing. So fast a quench leaves more disorder than a real glass has, and the composition may really crystallise or unmix.", "cell": "Number 2 of 6. One cell's values scatter about the glass's.", "atoms_in_the_cell": {"B": 16, "O": 64, "Si": 18, "Ti": 2}, "structure": {"method": "A learned potential's quench, last relaxed in r²SCAN+rVV10 by our DFT code.", "cubic_cell_side_angstrom": 11.158, "positions_angstrom": {"B": [[4.51, 1.3, 2.33], [4.85, 8.49, 6.61], [5.68, 1.5, 4.35], [3.44, 3.74, 9.5], [5.5, 7.54, 8.63], [3.04, 6.44, 0.41], [2.28, 6.62, 4.29], [7.9, 9.93, 5.76], [10.21, 6.11, 10.0], [10.21, 2.58, 4.16], [3.77, 9.81, 10.91], [8.81, 0.27, 10.18], [7.51, 6.74, 2.61], [8.0, 10.97, 1.26], [0.11, 0.31, 10.41], [9.58, 5.4, 3.02]], "O": [[1.22, 5.9, 4.79], [10.65, 7.09, 9.18], [10.25, 2.63, 5.52], [8.86, 5.88, 10.05], [3.1, 2.48, 9.11], [1.77, 7.06, 7.9], [4.97, 9.48, 0.37], [3.71, 9.79, 9.55], [5.33, 1.06, 5.59], [9.75, 5.55, 4.37], [0.6, 9.98, 5.16], [2.4, 5.65, 1.32], [10.48, 0.37, 6.84], [2.41, 6.89, 10.44], [6.94, 2.84, 1.68], [4.4, 3.94, 10.44], [1.88, 1.02, 1.97], [2.26, 7.99, 4.23], [9.2, 9.51, 5.78], [4.32, 6.84, 8.58], [9.05, 2.89, 3.46], [0.17, 2.23, 3.48], [7.48, 10.9, 6.62], [2.33, 3.52, 2.81], [7.02, 9.41, 4.85], [0.18, 10.84, 0.46], [8.62, 0.85, 1.9], [4.69, 4.5, 2.11], [6.86, 2.12, 7.43], [3.32, 5.91, 3.77], [5.24, 0.11, 8.01], [4.51, 11.1, 2.41], [2.77, 4.79, 8.89], [0.01, 9.08, 7.56], [11.08, 5.37, 10.77], [4.71, 1.98, 3.5], [10.09, 0.37, 9.73], [7.57, 3.63, 9.41], [3.82, 9.33, 6.91], [5.84, 8.29, 7.56], [1.1, 9.69, 2.59], [8.45, 5.78, 2.37], [8.42, 10.59, 0.02], [1.21, 0.9, 9.88], [0.54, 3.05, 0.92], [2.6, 0.3, 7.77], [9.45, 2.55, 7.96], [10.85, 7.85, 4.02], [4.98, 7.88, 5.41], [6.35, 7.46, 9.69], [7.11, 7.46, 1.5], [4.42, 1.93, 1.13], [6.99, 6.97, 3.85], [6.73, 5.05, 0.17], [4.35, 6.77, 0.6], [5.24, 8.73, 2.97], [2.69, 10.07, 0.52], [9.2, 3.74, 0.34], [10.65, 6.75, 6.54], [6.97, 10.34, 1.87], [0.87, 2.32, 7.58], [6.99, 1.44, 3.96], [10.63, 4.98, 2.25], [7.87, 1.06, 9.58]], "Si": [[10.57, 1.97, 6.95], [6.22, 0.73, 6.9], [5.43, 9.9, 1.89], [7.98, 2.32, 8.57], [10.88, 6.52, 4.97], [1.5, 10.71, 1.4], [3.17, 4.87, 2.54], [8.11, 4.55, 10.6], [1.91, 1.54, 8.56], [1.23, 2.47, 2.29], [7.87, 2.05, 2.72], [10.67, 4.3, 0.77], [3.83, 10.47, 8.08], [0.2, 7.49, 7.8], [6.06, 8.25, 4.27], [10.65, 10.03, 6.34], [2.81, 6.4, 8.95], [0.93, 8.92, 3.98]], "Ti": [[6.08, 6.81, 0.17], [5.37, 3.46, 0.83]]}}, "density": {"method": "The volume that VASP's r²SCAN+rVV10 gave after the learned potential's quench.", "known_error": "It was 4% from the measured density (root mean square) in 45 oxide glasses and dense films.", "g_per_cm3": 2.15}, "thermal_conductivity": {"method": "Calculated by the harmonic theory of Allen and Feldman, in r²SCAN+rVV10 without spin, by our plane-wave PAW DFT code. That relaxed the cell's atoms again at its volume, to 0.003 eV/Å, and found its force constants by perturbation theory, at 500 eV and Γ. They were interpolated to 4×4×4 wavevectors, with the long-ranged forces of the Born charges. A mode's diffusivity sums its couplings to the others by the heat flux, and we gave that sum's delta function a Gaussian's standard deviation of 1.7 meV, which is four spacings of the lower half of the modes. The modes have Bose–Einstein statistics, and the structure is frozen at every temperature. Anharmonicity, the long free paths of sound waves, any electrons' heat and a film's interfaces are left out.", "known_error": "It usually reads low, and it failed its check on films. For about 55 bulk oxide glasses at room temperature, it gave a median 0.8 of the measured value, and 0.65 to 1.1 for eight in ten. About a quarter of those were measured as diffusivities, which we multiplied by our own heat capacities. For 19 oxide and nitride films the median was 0.8 too, but that range was 0.5 to 1.6, and it predicted the changes between one laboratory's films no better than assuming none. In–Zn and In–Ga–Zn oxides read 0.45 to 0.75, and no oxide of Hf or Zr could be checked. Other temperatures are nearly unchecked, and the cold values can be much lower still, as Si₃N₄'s was at 100 K.", "at_300_k_w_per_m_k": 0.699, "along_x_y_and_z_at_300_k_w_per_m_k": [0.671, 0.562, 0.862], "by_temperature_w_per_m_k": {"100 K": 0.354, "150 K": 0.482, "200 K": 0.575, "250 K": 0.644, "300 K": 0.699, "400 K": 0.78, "500 K": 0.836, "600 K": 0.876}}, "dielectric_response": {"method": "Perturbation theory in r²SCAN+rVV10 by our DFT code, on a shifted 2×2×2 mesh, with the ions' part from the harmonic modes at Γ. One soft mode can dominate that part in a cell.", "known_error": "These weren't themselves checked against measurements. In 356 oxide cells both constants were a median 2% above those of a method in VASP, whose static constant erred by about 25% against measured oxides. That one was 1.6 to 1.8 times too high for five of nine films with much La or Zr, and only 0.4 to 0.6 of the four highest measured constants, those of Nb₂O₅, SrTa₂O₆, LaLuO₃ and a bismuth borate.", "electronic_dielectric_constant": 2.25, "static_dielectric_constant": 4.01, "mean_born_charges_e": {"B": 2.28, "O": -1.62, "Si": 3.31, "Ti": 3.77}}, "run_times": ["r²SCAN+rVV10 relaxation, perturbation theory with a field and Allen–Feldman sums in our DFT code (100 atoms): 395 s on 16 vCPUs (AMD EPYC)."]}